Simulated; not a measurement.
{"formula": "In2SnI2Br2", "space_group": "C2/m", "property": "relaxed structure and formation energy", "method": {"name": "r²SCAN+rVV10", "program": "our DFT code"}, "notes": ["A learned potential took the relaxation's first steps, and DFT finished it. No distortion of lower symmetry was looked for, except any that an order of spins or orbitals brings, so the crystal may be unstable against one.", "The values with spin–orbit coupling rest on a further run, with no atom moved. All the others leave it out. In our tests on six compounds, our DFT code and VASP differed by 0.01 eV per atom on average in the coupling's effect on the formation energy.", "The hull is built from a list of measured and predicted phases of these elements, in the same method. Most of those were relaxed by a learned potential and then loosely by DFT, which in a few left the potential's cell as it was.", "Our list of phases has no other structure of this formula, so none was compared.", "The gap of a halide in r²SCAN+rVV10 is typically 25 to 35% too narrow, by our tests."], "structure": {"cell": {"a": 15.899, "b": 4.407, "c": 7.87, "beta": 112.32}, "sites": [["In", "4i", 0.1297, 0, 0.5708], ["Sn", "2a", 0, 0, 0], ["I", "4i", 0.2114, 0, 0.2272], ["Br", "4i", 0.4825, 0, 0.2396]], "relaxed_in": "r²SCAN+rVV10", "before_relaxation": {"source": "a calculated one from the Alexandria database", "space_group": "C2/m", "cell": {"a": 16.203, "b": 4.436, "c": 8.3, "beta": 113.18}, "sites": [["In", "4i", 0.1294, 0, 0.5629], ["Sn", "2a", 0, 0, 0], ["I", "4i", 0.2098, 0, 0.241], ["Br", "4i", 0.4803, 0, 0.2312]]}}, "values": {"formation_energy_eV_per_atom": -0.611, "energy_above_hull_meV_per_atom": 48, "cohesive_energy_eV_per_atom": 2.7, "band_gap_eV": 1.38, "gap_is_direct": false, "least_direct_gap_eV": 1.45, "density_g_per_cm3": 4.96, "volume_Å3_per_atom": 36.44, "magnetic_order": "none", "formation_energy_with_spin_orbit_eV_per_atom": -0.597, "band_gap_with_spin_orbit_eV": 1.34, "least_direct_gap_with_spin_orbit_eV": 1.39, "dimensions_of_bonding": 3, "is_polar": false, "nearest_neighbours_Å": {"Sn–Br": 2.98, "Sn–I": 3.15, "In–I": 3.27}, "neighbours": {"In": "3 I (2 at 3.27 and 1 at 3.42 Å) and 4 Br (2 at 3.50 and 2 at 3.53 Å)", "Sn": "4 Br at 2.98 Å and 2 I at 3.15 Å [SnBr₄I₂ octahedron, angles 85 to 95°]", "I": "1 Sn at 3.15 Å and 3 In (2 at 3.27 and 1 at 3.42 Å)", "Br": "2 Sn at 2.98 Å (95° apart) and 4 In (2 at 3.50 and 2 at 3.53 Å)"}, "shortest_distances_of_other_pairs_Å": {"In–In": 3.84}, "lowest_mixture_of_other_formulas": [{"formula": "InI", "space_group": "Cmcm", "share_of_atoms": 0.429, "formation_energy_eV_per_atom": -0.522, "structure_is_from": "the Materials Project"}, {"formula": "InBr3", "space_group": "C2/m", "share_of_atoms": 0.286, "formation_energy_eV_per_atom": -1.007, "structure_is_from": "the Materials Project"}, {"formula": "SnIBr", "space_group": "Pnma", "share_of_atoms": 0.214, "formation_energy_eV_per_atom": -0.689, "structure_is_from": "the Materials Project"}, {"formula": "Sn", "share_of_atoms": 0.071}], "energy_above_that_mixture_meV_per_atom": 48}, "notes_on_the_results": {"notes": ["Through its 3 I and 4 Br, In shares faces with 3 In and 1 Sn, edges with 4 In and 1 Sn, and corners with 6 Sn. Through its 2 I and 4 Br, Sn shares faces with 2 In, edges with 2 In and 2 Sn, and corners with 12 In.", "The formation energy is relative to fcc In, grey Sn, solid I₂ and solid Br₂.", "No moments survive from a start with parallel spins.", "The band gap is indirect, from a point near k = (1, 0.42, 0) to Γ. The least direct gap lies at a point near k = (0.24, 0.01, 0.19). Here k is in the reciprocal axes of the conventional cell."], "on_the_method": {"known_error": "On compounds with a large volume per atom in our tests, it missed measured formation enthalpies by 0.06 eV per atom and volumes by 1.7% on average. Its competing phases and elements may have used any of our builds. Put on one zero, their energies agreed within 0.13 meV per atom in nine of ten, but about one magnetic run in fifty ended in another state."}}, "run_times": {"relaxation_and_ground_state": ["The learned potential PET-MAD, first guess at the structure, which DFT may not use (7 atoms): 9 s on 4 vCPUs (AMD EPYC).", "Our DFT code, r²SCAN+rVV10 single point, 2 runs (7 atoms): 3 s (24 k-points) and 18 s (36 k-points, spin-polarised) on 4 vCPUs.", "Our DFT code, r²SCAN+rVV10 relaxation (7 atoms, 36 k-points, 9 steps): 12 s on 4 vCPUs (AMD EPYC).", "Our DFT code, r²SCAN+rVV10 relaxation (7 atoms, 160 k-points, 6 steps): 31 s on 16 vCPUs (Intel Xeon).", "Our DFT code, r²SCAN+rVV10 single point with band energies (7 atoms, 36 k-points, bands at 101 k-points): 12 s on 16 vCPUs (Intel Xeon).", "Our DFT code, r²SCAN+rVV10 single point with band energies, 3 runs (7 atoms, 36 k-points): from 13 s (bands at 10 k-points) to 22 s (bands at 54 k-points) on 4 vCPUs (Intel Xeon), summing to 54 s.", "Our DFT code, r²SCAN+rVV10+SOC single point with band energies (7 atoms, 24 k-points, bands at 13 k-points): 10 s on 16 vCPUs (Intel Xeon).", "Together these used 21 vCPU-minutes."]}}